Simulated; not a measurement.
{"formula": "B6P", "space_group": "R-3m", "property": "relaxed structure and ground state", "method": {"name": "vdW-DF2", "program": "VASP 6.6.1", "in_general": "The crystal is relaxed with density functional theory in VASP, a plane-wave PAW code, using vdW-DF2, a nonlocal van der Waals functional, with spin. DFT starts from a learned potential's guess (PET-MAD or PET-OMat) where that lies near the starting structure, and from the starting structure too where the guess goes far. A few collinear magnetic orders are tried wherever a moment survives, and the relaxation keeps the starting symmetry unless such an order lowers it. All this is at 0 K, for perfectly ordered crystals, without zero-point energy, spin–orbit coupling or a Hubbard U. VASP gives the energies, forces and stresses, and our own optimiser moves the atoms and the cell, with the stress corrected for the finite cutoff."}, "values": {"volume_Å3_per_atom": 8.95, "density_g_per_cm3": 2.54, "formation_energy_eV_per_atom": -0.313, "band_gap_eV": 2.52, "least_direct_gap_eV": 2.77, "magnetic_order": "none"}, "structure": {"cell": {"a": 6.031, "c": 11.931}, "sites": [["B", "18h", 0.105, 0.895, 0.3828], ["B", "18h", 0.155, 0.845, 0.5285], ["P", "6c", 0, 0, 0.0958]], "relaxed_in": "vdW-DF2", "starting_structure": "a calculated one from the Materials Project", "before_relaxation": {"space_group": "R-3m", "cell": {"a": 5.979, "c": 11.828}, "sites": [["B", "18h", 0.1046, 0.8954, 0.3826], ["B", "18h", 0.1556, 0.8444, 0.5285], ["P", "6c", 0, 0, 0.0947]]}}, "notes_on_the_results": {"notes": ["Relaxed B₆P: space group R-3m, 14 atoms in the primitive cell, 8.95 Å³ per atom, 2.54 g/cm³", "Neighbours: B1 has 6 B at 1.75 to 1.90 Å. B2 has 5 B (2 at 1.76, 2 at 1.78 and 1 at 1.81 Å) and 1 P at 1.93 Å. P has 3 B at 1.93 Å and 1 P at 2.29 Å.", "Formation energy: −0.313 eV per atom, from α-rhombohedral B (space group R-3m) and black P (space group Cmce; measured enthalpies usually start from red P or else from white P, which lies higher).", "Magnetism: no moments survive from a start with parallel spins.", "Band gap (vdW-DF2): 2.52 eV, indirect, from the zone-boundary point k = (0, 0, 1.5) to the zone-boundary point k = (0.5, 0, 0.5). The least direct gap is 2.77 eV, at the zone-boundary point k = (0.5, 0, 0.5). Here k is in the reciprocal axes of the conventional cell."]}, "run_times": {"this_calculation": ["VASP, vdW-DF2 single point, 2 runs (14 atoms): 35 s (175 k-points) and 70 s (50 k-points, spin-polarised, light settings) on 16 vCPUs (AMD EPYC).", "The learned potential PET-OMat, finite-difference Hessian to precondition DFT's relaxation (14 atoms): 14 s on 4 vCPUs (AMD EPYC).", "VASP, vdW-DF2 relaxation (14 atoms, 50 k-points, 4 steps): 58 s on 16 vCPUs (AMD EPYC).", "VASP, vdW-DF2 single point with band energies (14 atoms, 80 k-points, bands at 112 k-points): 47 s on 16 vCPUs (AMD EPYC).", "Together these used 57 vCPU-minutes."]}}